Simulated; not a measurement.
{"formula": "InTaO3", "space_group": "C2/m", "property": "large polarons", "method": {"name": "r²SCAN, by Fröhlich's model and Feynman's solution of it, from the band masses, the Born charges and the vibrations at Γ", "program": "dft", "known_error": "In our tests on six simple semiconductors and halides, the electrons' coupling lay within 20% of the value that follows from measurements in five (listed by Devreese, arXiv:cond-mat/0004497) and was half of it in CuCl (whose measured phonon we took from memory), and holes, edges of d or f bands and compounds of Pb, Bi or Po weren't tested."}, "notes": ["Spin–orbit coupling is left out. Where an edge is made of the levels of In or Ta, other than s levels, it can change that carrier's mass severalfold, and the other values change with the mass.", "Masses are in electron masses, at the polar phonons' energy from each band edge, and α is the Fröhlich coupling. The model leaves out short-range forces, which can trap a carrier whatever its α.", "Here k is in the reciprocal vectors of the cell that is given.", "The remaining notes are on the crystal's structure and ground state.", "The gap of an oxide of Zn, Cd, In or tetravalent Sn in r²SCAN is often half the real one."], "caution": "Some of these results are doubtful; see the notes after them.", "values": {"electron_frohlich_coupling": null, "electron_polaron_binding_meV": null, "electron_polaron_mass_m_e": null, "hole_frohlich_coupling": null, "hole_polaron_binding_meV": null, "hole_polaron_mass_m_e": null, "mean_longitudinal_polar_phonon_meV": null}, "structure": {"cell": {"a": 9.548, "b": 8.367, "c": 8.643, "beta": 100.04}, "sites": [["In", "4g", 0, 0.2198, 0], ["In", "4i", 0.2623, 0, 0.7555], ["Ta", "4h", 0, 0.2975, 0.5], ["Ta", "4i", 0.233, 0, 0.3143], ["O", "4i", 0.125, 0, 0.1135], ["O", "4i", 0.3793, 0, 0.5507], ["O", "8j", 0.1166, 0.1585, 0.41], ["O", "8j", 0.132, 0.3294, 0.7024]], "relaxed_in": "r²SCAN", "starting_structure": "a calculated one from the Open Quantum Materials Database"}, "ground_state": {"method": "r²SCAN", "program": "dft", "energy_above_hull_meV_per_atom": 79, "magnetic_order": "none"}, "notes_on_the_results": {"notes": ["A polar vibration is so soft that the coupling depends on small errors in the forces. The lowest polar one lies at 23 cm⁻¹, and its kinetic energy is 82% In and 11% Ta. Adding (2.5 meV)² to the square of each vibration's energy changes the coupling by more than our limit of 8%.", "ε∞ is 5.39 and ε₀ is 40.6, and 1/ε∞ − 1/ε₀, as a mean over directions, is 0.159. The longitudinal polar modes that screen most lie between 5 and 91 meV. One mean stands for them only roughly. Of all this, only ε∞ counts as a value.", "Electrons, at a point near k = (0, 0.45, 0.49): the conductivity mass is 0.62, and α uses ⟨√m⟩² = 0.63. Summed over the polar modes, α is 2.74, and with a mean phonon of 38 meV the length √(ħ/2mω) is 12.7 Å. The polaron is bound by 108 meV, and its mass is 1.1. None of these numbers for the electrons counts as a value, since they rest on that soft vibration.", "Holes, at a point near k = (0, 0.25, 0.5): the conductivity mass is 1.8, and α uses ⟨√m⟩² = 2.0. Summed over the polar modes, α is 4.84, and with a mean phonon of 38 meV the length √(ħ/2mω) is 7.1 Å. The polaron is bound by 198 meV, and its mass is 8.4. By direction and band, the masses run from about 1.2 to 4.3 or more, so one mass stands for them only roughly. None of these numbers for the holes counts as a value, since they rest on that soft vibration, and since in r²SCAN another valley at a point near k = (0, 0.4, 0), or a flat stretch of the band, lies within 0.05 eV of their edge, and the model leaves that out.", "The lowest vibration at Γ, at 15 cm⁻¹, is too near zero to tell whether the crystal would distort."]}, "run_times": {"this_property": ["r²SCAN DFPT Γ-point phonons, permittivity and Born charges with their ground state (20 atoms, 48 k-points, further k-points of its own for the field's response): 6.2 min on 4 vCPUs (Intel Xeon Platinum 8488C).", "r²SCAN DFPT Γ-point phonons with their ground state (20 atoms, 192 k-points): 7.8 min on 16 vCPUs (Intel Xeon).", "r²SCAN single point with band energies, 2 runs (20 atoms, 30 k-points): 3 s (bands at 8 k-points) and 46 s (bands at 393 k-points) on 16 vCPUs (AMD EPYC).", "r²SCAN single point with band energies, 3 runs (20 atoms, 30 k-points): from 10 s (bands at 1 k-point) to 2.4 min (bands at 196 k-points) on 4 vCPUs, summing to 3.0 min.", "Together these used 2.9 vCPU-hours."]}}